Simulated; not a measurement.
{"formula": "Ag2FeF5", "space_group": "Immm", "property": "magnetic ordering temperature, exchange couplings and magnons", "method": {"name": "r²SCAN+U (U = 2.5 eV on Fe) fit to collinear orders' energies, with a classical Monte Carlo", "program": "The DFT code and UppASD 6.0.2", "known_error": "On oxides and fluorides with a U it was mostly too low, and came within a quarter of the measured ordering temperature for 7 of 9 in our first test but only 1 of 11 in a second, where it gave 0.1 to 2 times the measured one, and it was far too high for a ferromagnetic iodide."}, "notes": ["The couplings are from the energies of collinear orders, with the relaxed crystal held. 15 runs were made, in cells of up to 32 atoms. The k-meshes have 24 to 48 points.", "The Curie–Weiss temperature is much rougher than an ordering temperature, and can have the wrong sign where couplings compete.", "A coupling's neighbours are the number of such pairs that an atom of its first site has, on average.", "With the same couplings, quantum spins S would have mean-field and Curie–Weiss temperatures (S + 1)/S times as large as these classical ones.", "With a U the couplings and magnons may still be too strong. Classical spins order too low, which can hide that in the temperature.", "The remaining notes are on the crystal's structure and ground state.", "In our tests on five chlorides and bromides, the gap in r²SCAN with a U was up to 1.5 eV too narrow. We have tested no fluoride, whose gap may be several eV too narrow.", "r²SCAN+U can choose the wrong magnetic order, or give one to a crystal that really has none."], "caution": "Some of these results are doubtful; see the notes after them.", "structure": {"cell": {"a": 3.91, "b": 5.593, "c": 10.06}, "sites": [["Ag", "4i", 0, 0, 0.3527], ["Fe", "2a", 0, 0, 0], ["F", "2b", 0, 0.5, 0.5], ["F", "8l", 0, 0.2433, 0.1355]], "relaxed_in": "r²SCAN+U (U = 2.5 eV on Fe)", "starting_structure": "a calculated one from the Alexandria database"}, "values": {"neel_temperature_K": null, "mean_field_temperature_K": 199, "curie_weiss_temperature_K": -205, "model_keeps_the_order": true, "magnon_bandwidth_meV": 20, "fastest_magnon_speed_km_per_s": 12, "mean_spins_with_what_they_induce_μB": {"Fe": 5.0}, "chief_couplings": [{"pair": "Fe–Fe", "distance_Å": 3.91, "neighbours": 2, "spins": "opposed", "J_meV": -25.6}, {"pair": "Fe–Fe", "distance_Å": 5.59, "neighbours": 2, "spins": "opposed", "J_meV": -0.38}, {"pair": "Fe–Fe", "distance_Å": 6.08, "neighbours": 8, "spins": "half opposed", "J_meV": -0.06}, {"pair": "Fe–Fe", "distance_Å": 6.82, "neighbours": 4, "spins": "parallel", "J_meV": -0.02}, {"pair": "Fe–Fe", "distance_Å": 7.82, "neighbours": 2, "spins": "parallel", "J_meV": -0.28}]}, "ground_state": {"method": "r²SCAN+U", "program": "dft", "energy_above_hull_meV_per_atom": 0, "magnetic_order": "antiferromagnetic"}, "notes_on_the_results": {"notes": ["They are fitted to E = −Σ J e·e over pairs of unit vectors, so a positive J favours parallel spins. There are 6 couplings, out to 7.8 Å, which take in those of longer bonds. The fit misses the energies by 0.01 meV per spin, where those energies span 52 meV per spin.", "All of one atom's couplings add up to: Fe +51.3 meV. In such a sum each counts as positive where it favours this order. In the model, parallel spins lie 52 meV per spin above this order, with the structure held.", "In the model this order is stable against every small turn, so no spiral, canting or other order lies lower.", "In a classical Monte Carlo (UppASD) it orders at 23 K, against 199 K in mean field. Its couplings of over a twentieth of the strongest join the spins only into chains. The Monte Carlo's figure then rests on what little holds the order together, and on the shape of the sample that was simulated, so it isn't given as a value. Whether and where the real crystal orders would also depend on quantum fluctuations and on the anisotropy, which is left out.", "The magnons are from linear spin-wave theory without anisotropy. The long waves' speed in the slowest direction couldn't be settled.", "The remaining notes are on the crystal's structure and ground state.", "The crystal's relaxation began in space group C2/c with 16 atoms in the primitive cell, and ended within 0.03 Å of the higher symmetry of space group Immm."]}, "run_times": {"this_property": ["r²SCAN+U single point, 14 runs (spin-polarised): from 10 s (16 atoms, 48 k-points) to 28 s (32 atoms, 30 k-points) on 16 vCPUs (AMD EPYC), summing to 4.4 min.", "r²SCAN+U single point (16 atoms, 48 k-points, spin-polarised): 17 s on 4 vCPUs (AMD EPYC).", "UppASD, classical Heisenberg Monte Carlo temperature scan with the model's ground state and spin waves (4 spins and 36 couplings per cell, supercells of some thousands of spins): 36 s on 16 vCPUs (AMD EPYC).", "Together these used 81 vCPU-minutes."]}}